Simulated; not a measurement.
{"formula": "Rh5PdZn6", "space_group": "Cmmm", "property": "orbital make-up of the electronic states", "method": {"name": "r²SCAN, with Löwdin's projections of the states", "program": "our DFT code", "known_error": "In our tests on 61 crystals, our DFT code and VASP agreed within 0.05 eV on a centre and 1 point on a share nine times in ten, but another choice of orbitals often changes a share by 10 to 60% of itself, and typically moves a centre by 0.1 eV, or by 0.3 for an early metal's d and 0.7 for a metal's p."}, "notes": ["Our DFT code projects the states on free atoms' orbitals, made orthogonal by Löwdin's method, and our own script averages over energy, so counts and shares are approximate.", "A shell's centre is the mean energy of the middle 80% of its filled states, over all its element's atoms, and its marks are the means around their 10% and 90% points. Its count includes its share of the bonds, so a formally empty shell has one too.", "In our tests against measurement (in arXiv:1505.05245 and arXiv:2007.11150), r²SCAN put the d states of Zn and Cd 1.6 to 3.2 eV too high.", "Energies are from the Fermi level, and states are counted down to −12 eV, or −17 for Zn 3d. A shell may have gaps between its marks, so its centre is a mean and needn't be a level. Weight in a distant band can pull a mark far out, and the centre too.", "Densities of states are of both spins, and are converged to about 5%, except beside narrow peaks and in dips. Those at the Fermi level are averaged over about 0.1 eV, so beside a steep edge they take in its tail.", "The rest of the states lies in shells that aren't named, such as most elements' outer s, or in no orbital, as between the atoms. Most metals' empty p shells aren't projected on, so their neighbours' counts and shares take in part of that weight."], "structure": {"cell": {"a": 4.227, "b": 12.68, "c": 5.991}, "sites": [["Rh", "2a", 0, 0, 0], ["Rh", "4i", 0, 0.334, 0], ["Rh", "4j", 0, 0.3339, 0.5], ["Pd", "2d", 0, 0, 0.5], ["Zn", "4l", 0, 0.5, 0.2471], ["Zn", "8n", 0, 0.168, 0.2481]], "relaxed_in": "r²SCAN", "starting_structure": "a calculated one from the Alexandria database"}, "values": {"filled_shells": {"Rh 4d": {"electrons_per_atom": 8.7, "centre_eV": -1.91, "lower_mark_eV": -4.7, "upper_mark_eV": -0.5}, "Pd 4d": {"electrons_per_atom": 9.5, "centre_eV": -3.01, "lower_mark_eV": -5.3, "upper_mark_eV": -1.3}, "Zn 3d": {"electrons_per_atom": 10.0, "centre_eV": -6.76, "lower_mark_eV": -7.1, "upper_mark_eV": -5.8}}, "states_at_the_fermi_level_per_eV_per_atom": 0.43, "mean_states_per_eV_per_atom_in_ranges_from_the_fermi_level": {"−1.5 to 0 eV": 1.22, "−0.3 to 0 eV": 0.62, "0 to 0.3 eV": 0.38, "0 to 1.5 eV": 0.22}, "shares_at_the_fermi_level_percent": {"Rh 4d": 70, "Pd 4d": 5, "Zn 3d": 2, "the rest": 24}, "states_at_the_fermi_level_per_eV_per_atom_of_its_element": {"Rh 4d": 0.71, "Pd 4d": 0.25, "Zn 3d": 0.018}}, "ground_state": {"method": "r²SCAN", "program": "our DFT code", "energy_above_hull_meV_per_atom": 2, "magnetic_order": "none"}, "notes_on_the_results": {"notes": ["Within 1.5 eV of the Fermi level the density of states, per eV and atom and averaged over about 0.1 eV, is highest (1.72) at −0.65 eV. Within 1.5 eV of the Fermi level it is lowest (0.14) at +1.00 eV."]}, "run_times": {"this_property": ["Our DFT code, r²SCAN single point with density of states (12 atoms, 486 k-points, 2,816-point k-mesh for the density of states): 27 s on 16 vCPUs (AMD EPYC)."]}}